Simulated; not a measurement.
{"formula": "Na5UO6", "space_group": "C2/m", "property": "magnetic ground state among collinear orders", "method": {"name": "r²SCAN", "program": "dft", "known_error": "On insulators without a U in our tests, it told rightly whether a magnet has a net moment or is an antiferromagnet in 124 of 135, missed measured ordered moments by 0.4 μB on average, and gave an order to 9 of 22 that really have none. Its competing phases and elements may have used any of our builds. Put on one zero, their energies agreed within 0.13 meV per atom in nine of ten, but about one magnetic run in fifty ended in another state."}, "notes": ["The moments are spins alone, and a site's is that within a sphere whose radius is about 0.4 of its atom's shortest bond.", "A label such as O1 counts that element's sites, in the structure's order.", "The values with spin–orbit coupling rest on a further run, with no atom moved and the spins started along c. All the others leave it out.", "The ground state's two gaps alone don't show whether spin–orbit coupling has inverted the bands.", "By the formula's charges, its anions' p bands have holes, which r²SCAN tends to spread too far. A real crystal would probably trap those, on single anions or between two, and so have a wider gap."], "caution": "Some of these results are doubtful; see the notes after them.", "structure": {"cell": {"a": 5.759, "b": 9.925, "c": 5.806, "beta": 109.85}, "sites": [["Na", "2a", 0, 0, 0], ["Na", "4g", 0, 0.3235, 0], ["Na", "4h", 0, 0.1667, 0.5], ["U", "2d", 0, 0.5, 0.5], ["O", "4i", 0.2899, 0, 0.7202], ["O", "8j", 0.2205, 0.3548, 0.7285]], "relaxed_in": "r²SCAN", "starting_structure": "a calculated one, made by putting other elements into a structure from the Materials Project or the Crystallography Open Database and relaxing it with the learned potential PET-OMat"}, "values": {"magnetic_order": "ferromagnetic", "kind_of_order_is_decided_in_this_method": false, "net_moment_μB_per_formula_unit": 1.0, "magnetisation_T": 0.075, "site_moments_μB": {"U": 0.06, "O1": 0.16, "O2": 0.13}, "with_spin_orbit": {"sizes_of_spin_moments_μB": {"O": 0.09}, "net_spin_moment_μB_per_formula_unit": 0.61}, "without_it_on_the_same_k_points": {"sizes_of_spin_moments_μB": {"O": 0.14}, "net_spin_moment_μB_per_formula_unit": 1.0}, "list_of_orders": [{"order": "parallel spins", "energy_meV_per_magnetic_atom": 0}, {"order": "spins opposed in all of the O1–O1 pairs at 5.53 Å", "energy_meV_per_magnetic_atom": 0.7}, {"order": "no moments", "energy_meV_per_magnetic_atom": 16.6}]}, "ground_state": {"method": "r²SCAN", "program": "dft", "energy_above_hull_meV_per_atom": 43}, "notes_on_the_results": {"notes": ["By their coarse meshes of k-points, the list's energies can be several meV off.", "The magnetic order is undecided, since the lowest states are too close to rank with confidence. One of them has opposed spins and no net moment, and the values are for another.", "No state is clearly lower than this one, of those found from 13 collinear starts. The list's distances and energies, per O, are from rougher runs with fewer k-points, on the structure relaxed from parallel spins. With the full k-points, and relaxed only where that promised a gain, the best other state lies 0.7 meV per O higher. One rougher run, whose opposed spins are slight within the atomic spheres, ended 0.3 meV per O above parallel spins, and isn't counted among the other states."]}}